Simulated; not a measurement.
{"material": "amorphous SiO₂/largely crystalline HfO₂ with an oxide layer of 75% Mg and 25% V", "family": "dipole layers between amorphous silica and largely crystalline hafnia", "design": {"dopant": "V", "codopant": "Mg", "share": 75}, "added_cations_1e14_per_cm2": {"Mg": 5.44, "V": 1.81}, "method": "Learned potentials made this structure. NEP89 quenched the two films, and PET-MAD relaxed them, and then, with every mass set to 25 u, melted the middle of the stack at 5000 K, held it at 3200 K for 4.5 ps, cooled it to 1400 K in 9 ps and then to 100 K, and relaxed it. r²SCAN at 500 eV (PAW, Γ point, dipole correction) then relaxed it for up to 12 steps, towards 0.12 eV/Å. Atoms tagged 0 stayed where the potentials put them, and those tagged 2 moved as one body. The undoped stacks' and crystalline oxides' values were calculated beforehand in the DFT code, with the same PAW files. A threshold shift is the vacuum step of a blank, which is the same stack with a layer of HfO₂, less this stack's.", "check_against_measurements": "This method missed its check: for six elements, differences between mean shifts were 0.32 V off, where 0.25 was allowed and predicting no change gives 0.44. That supports a large change's direction, and not its size. The other quantities are unchecked. No measured shift was compared for V.", "limits": "There is no silicon channel, gate metal or fixed charge, and the layer was put at the interface by hand. The potentials have no explicit long-range electrostatics. PET-MAD's energies favour large dipoles more than r²SCAN's do, so it probably exaggerates differences between layers. The slab's free faces can set its gap. The melt's height is fixed by an assumed volume for each oxide, which the added thickness mostly repeats.", "note": "This is one small glass. Its step scatters from glass to glass by 0.6 to 1.2 V, depending on the layer, so only the mean of many is a prediction. A state's shares are as the DFT code divides it among the atoms, and another division would give other shares.", "zero_of_the_shifts": "The blank only adds HfO₂ to HfO₂, which should shift nothing, yet its vacuum step lies 0.26 ± 0.05 V from that of the stack with no layer, for an unknown cause. So the zero of these shifts is unsure by about that much, and those from the blank were mostly more negative than the measured ones.", "threshold_shift_of_all_cells_V": {"mean": -0.298, "standard_error": 0.081, "cells": 127, "mean_from_the_stack_with_no_layer": -0.029}, "r2SCAN": {"vacuum_step_hafnia_less_silica_eV": -1.536, "slab_gap_eV": 2.154, "highest_filled_state_shares": {"O": 0.94, "Si": 0.03, "Hf": 0.01, "Mg": 0.02, "V": 0.0}, "lowest_empty_state_shares": {"O": 0.28, "Si": 0.01, "Hf": 0.02, "Mg": 0.01, "V": 0.68}, "threshold_shift_V": -0.392, "largest_force_left_eV_per_angstrom": 0.383, "dopants": {"Mg": {"effective_coordination_number": 4.46, "oxygen_bond_angstrom": 1.997, "share_of_its_oxygens_on_Si": 0.12, "share_of_its_oxygens_on_Hf": 0.88}, "V": {"effective_coordination_number": 3.87, "oxygen_bond_angstrom": 1.701, "share_of_its_oxygens_on_Si": 0.38, "share_of_its_oxygens_on_Hf": 0.5}}, "Si_O_Si_bridges": 43, "oxygens_on_one_Si": 10, "O_O_bonds": 0}, "structure_from_the_learned_potentials": {"cell_angstrom": [10.5, 10.5, 28.0], "elements": "O O O O Si O O Si Si Si O O Si O O O O Si Si O O O O O Si Si O Si O O O O O Si Si Si O Si Si Si Si O O O O O O Si O O O O O O O O O O Si Si Si O O Si O O Si O O O Si O O O O O Hf O O Hf O O O O Hf O O O O O O O Hf O Hf O Hf O O Hf O O Hf Hf Hf Hf O Hf Hf O O Hf O O Hf O O O O O O Hf Hf O Hf O O O O O Hf Hf Hf O O Hf O Hf O O Hf O O O O O O Mg O O O O V O V Mg Mg O O Mg O Mg Mg", "tags": "1011010000011000100100010110010101111111100011011001010111101110100100012111122221221221111122111222111211122112121221212111211212122222122112221111111111111111111", "positions_angstrom": [[2.559, 6.796, 10.003], [8.428, 9.501, 7.176], [1.137, 2.679, 9.438], [0.953, 6.754, 12.696], [6.46, 1.243, 5.699], [7.064, 6.314, 11.486], [7.334, 5.438, 5.416], [0.918, 10.482, 6.213], [5.293, 10.36, 7.944], [8.407, 6.592, 5.875], [3.147, 2.494, 5.782], [7.368, 2.987, 13.007], [6.648, 7.701, 10.773], [2.041, 4.934, 5.752], [6.105, 4.55, 7.666], [6.341, 0.931, 7.292], [5.207, 0.081, 9.526], [0.314, 2.493, 8.026], [7.405, 8.448, 7.871], [1.794, 10.172, 9.863], [0.814, 1.424, 6.936], [8.409, 8.034, 5.044], [5.873, 8.886, 7.483], [4.59, 5.12, 9.954], [0.693, 5.272, 6.62], [4.265, 0.822, 12.811], [5.269, 1.458, 11.727], [3.574, 0.929, 5.827], [9.287, 2.164, 8.419], [5.294, 2.722, 9.402], [3.861, 0.274, 7.303], [3.222, 10.336, 12.104], [2.281, 0.068, 5.315], [0.539, 9.569, 9.015], [0.732, 8.287, 13.344], [0.2, 5.512, 11.931], [2.899, 5.419, 14.362], [1.061, 6.678, 9.387], [8.961, 1.355, 9.782], [4.225, 6.179, 13.829], [1.741, 10.432, 11.47], [7.872, 6.982, 7.367], [10.147, 10.115, 5.265], [5.003, 0.852, 5.029], [6.705, 8.903, 11.918], [0.261, 8.066, 9.456], [0.218, 3.897, 7.285], [5.812, 1.427, 10.21], [3.712, 2.072, 13.756], [9.927, 5.966, 5.849], [1.153, 6.205, 7.848], [5.105, 7.637, 10.228], [7.592, 0.254, 5.039], [1.41, 1.487, 11.784], [3.555, 4.084, 7.793], [7.407, 1.243, 10.121], [0.68, 9.389, 12.108], [3.944, 6.532, 12.254], [0.653, 2.683, 11.023], [6.264, 4.364, 6.034], [4.027, 6.501, 10.634], [9.754, 10.45, 9.519], [0.11, 5.757, 10.328], [4.898, 4.13, 8.706], [9.587, 2.244, 10.996], [6.743, 2.852, 5.584], [3.355, 4.049, 6.167], [0.908, 4.022, 11.908], [0.94, 9.397, 7.417], [4.732, 4.597, 5.479], [8.635, 9.6, 5.566], [7.49, 8.308, 9.497], [4.628, 9.518, 21.155], [3.216, 9.228, 17.217], [5.815, 6.369, 17.724], [5.915, 2.276, 15.588], [7.244, 2.528, 18.873], [7.397, 0.772, 22.915], [2.099, 9.516, 20.949], [0.857, 2.518, 22.537], [7.396, 7.774, 22.927], [0.591, 2.476, 17.437], [7.396, 4.267, 22.921], [4.953, 4.272, 22.964], [1.946, 9.413, 18.849], [4.953, 7.766, 22.966], [4.632, 2.52, 21.15], [8.135, 4.426, 14.971], [8.808, 6.056, 17.296], [3.288, 7.888, 19.4], [6.141, 4.12, 18.741], [8.387, 2.584, 17.191], [6.102, 2.519, 22.544], [9.875, 9.518, 21.158], [7.328, 4.914, 13.041], [8.681, 4.24, 19.269], [2.037, 2.399, 18.897], [4.954, 0.771, 22.966], [7.348, 6.027, 20.966], [6.1, 9.518, 22.547], [4.49, 7.373, 14.943], [3.204, 6.191, 17.338], [9.806, 4.178, 17.244], [0.851, 6.019, 22.54], [9.905, 0.819, 17.509], [9.936, 7.839, 17.444], [5.023, 10.343, 13.879], [3.513, 7.768, 21.435], [6.096, 6.019, 22.547], [6.138, 0.923, 18.611], [3.564, 3.662, 16.368], [8.76, 7.77, 21.448], [3.244, 4.035, 19.3], [7.346, 9.52, 20.962], [7.39, 5.871, 18.798], [4.63, 6.02, 21.147], [10.209, 4.272, 22.968], [3.533, 1.026, 16.225], [2.15, 7.772, 22.913], [8.623, 9.488, 17.179], [9.876, 6.022, 21.154], [7.867, 2.407, 14.844], [7.31, 9.641, 18.769], [0.198, 4.419, 15.478], [3.516, 4.27, 21.432], [0.59, 6.903, 16.106], [0.808, 0.672, 19.107], [2.103, 2.521, 20.949], [9.795, 8.189, 14.144], [2.15, 4.265, 22.906], [1.897, 5.336, 16.027], [3.518, 0.769, 21.432], [8.764, 4.271, 21.447], [10.21, 0.77, 22.966], [9.879, 2.522, 21.154], [0.855, 9.516, 22.539], [8.262, 7.785, 19.213], [8.767, 0.77, 21.444], [2.15, 0.766, 22.903], [3.315, 0.826, 19.177], [4.53, 7.672, 16.892], [2.1, 6.025, 20.953], [10.207, 7.767, 22.971], [7.352, 2.524, 20.96], [9.34, 5.425, 12.806], [9.39, 1.07, 15.478], [7.086, 8.598, 14.694], [2.174, 9.858, 15.726], [0.661, 7.816, 18.938], [1.919, 8.78, 14.263], [5.554, 5.257, 13.845], [0.634, 9.696, 17.011], [6.597, 9.615, 13.508], [8.624, 0.771, 19.229], [4.212, 2.355, 15.431], [9.729, 6.06, 14.68], [4.565, 0.169, 17.773], [0.961, 4.89, 18.05], [5.793, 9.084, 17.667], [8.858, 9.723, 14.962], [7.679, 0.401, 13.713], [2.041, 6.243, 19.023], [4.49, 4.75, 17.948]]}, "structure_after_r2SCAN": {"cell_angstrom": [10.5, 10.5, 28.0], "elements": "O O O O Si O O Si Si Si O O Si O O O O Si Si O O O O O Si Si O Si O O O O O Si Si Si O Si Si Si Si O O O O O O Si O O O O O O O O O O Si Si Si O O Si O O Si O O O Si O O O O O Hf O O Hf O O O O Hf O O O O O O O Hf O Hf O Hf O O Hf O O Hf Hf Hf Hf O Hf Hf O O Hf O O Hf O O O O O O Hf Hf O Hf O O O O O Hf Hf Hf O O Hf O Hf O O Hf O O O O O O Mg O O O O V O V Mg Mg O O Mg O Mg Mg", "tags": "1011010000011000100100010110010101111111100011011001010111101110100100012111122221221221111122111222111211122112121221212111211212122222122112221111111111111111111", "positions_angstrom": [[2.667, 6.897, 9.914], [8.428, 9.501, 7.176], [1.202, 2.584, 9.402], [1.228, 6.569, 12.506], [6.46, 1.243, 5.699], [7.263, 6.162, 11.184], [7.334, 5.438, 5.416], [0.918, 10.482, 6.213], [5.293, 10.36, 7.944], [8.407, 6.592, 5.875], [3.147, 2.494, 5.782], [7.651, 2.783, 12.668], [6.782, 7.579, 10.616], [2.041, 4.934, 5.752], [6.105, 4.55, 7.666], [6.341, 0.931, 7.292], [5.216, 0.083, 9.522], [0.314, 2.493, 8.026], [7.405, 8.448, 7.871], [1.842, 10.035, 9.857], [0.814, 1.424, 6.936], [8.409, 8.034, 5.044], [5.873, 8.886, 7.483], [4.586, 5.106, 9.944], [0.693, 5.272, 6.62], [4.44, 0.606, 12.753], [5.414, 1.356, 11.735], [3.574, 0.929, 5.827], [9.287, 2.164, 8.419], [5.33, 2.735, 9.44], [3.861, 0.274, 7.303], [3.377, 10.183, 12.006], [2.281, 0.068, 5.315], [0.56, 9.497, 9.01], [1.108, 8.008, 13.278], [0.406, 5.357, 11.822], [3.257, 5.297, 13.906], [1.151, 6.664, 9.368], [9.008, 1.296, 9.753], [4.574, 6.144, 13.553], [1.859, 10.28, 11.457], [7.872, 6.982, 7.367], [10.147, 10.115, 5.265], [5.003, 0.852, 5.029], [6.752, 8.695, 11.849], [0.274, 8.001, 9.487], [0.218, 3.897, 7.285], [5.871, 1.41, 10.185], [3.869, 1.768, 13.777], [9.927, 5.966, 5.849], [1.153, 6.205, 7.848], [5.279, 7.576, 9.97], [7.592, 0.254, 5.039], [1.532, 1.335, 11.76], [3.555, 4.084, 7.793], [7.456, 1.192, 10.076], [0.828, 9.252, 12.197], [4.251, 6.722, 12.079], [0.773, 2.522, 10.989], [6.264, 4.364, 6.034], [4.146, 6.563, 10.488], [9.796, 10.399, 9.486], [0.32, 5.589, 10.23], [4.898, 4.13, 8.706], [9.705, 2.104, 10.982], [6.743, 2.852, 5.584], [3.355, 4.049, 6.167], [1.035, 3.85, 11.874], [0.94, 9.397, 7.417], [4.732, 4.597, 5.479], [8.635, 9.6, 5.566], [7.625, 8.362, 9.469], [5.364, 9.291, 20.66], [3.866, 9.245, 16.733], [6.46, 6.263, 17.412], [6.417, 1.941, 15.312], [7.92, 2.327, 18.409], [8.133, 0.545, 22.419], [2.835, 9.29, 20.453], [1.593, 2.292, 22.042], [8.132, 7.548, 22.431], [1.269, 2.246, 16.843], [8.132, 4.04, 22.426], [5.689, 4.046, 22.468], [2.587, 9.296, 18.38], [5.689, 7.54, 22.47], [5.368, 2.294, 20.654], [8.383, 4.216, 14.616], [9.488, 5.87, 16.736], [4.013, 7.726, 18.816], [6.896, 3.946, 18.179], [9.065, 2.376, 16.735], [6.838, 2.292, 22.048], [10.611, 9.291, 20.662], [7.574, 4.713, 12.706], [9.386, 4.055, 18.802], [2.794, 2.182, 18.328], [5.69, 0.544, 22.47], [8.084, 5.8, 20.47], [6.836, 9.291, 22.051], [4.92, 7.211, 14.753], [3.821, 5.917, 17.012], [10.516, 3.911, 16.963], [1.587, 5.792, 22.044], [10.544, 0.645, 16.986], [10.612, 7.727, 16.901], [5.175, 10.107, 13.844], [4.249, 7.542, 20.939], [6.832, 5.793, 22.051], [6.825, 0.739, 18.222], [4.394, 3.786, 15.774], [9.496, 7.544, 20.953], [4.069, 3.699, 18.8], [8.082, 9.293, 20.466], [8.098, 5.713, 18.298], [5.366, 5.794, 20.651], [10.945, 4.046, 22.473], [3.98, 1.378, 16.497], [2.886, 7.545, 22.417], [9.214, 9.361, 16.699], [10.612, 5.796, 20.658], [8.322, 2.198, 14.453], [7.983, 9.446, 18.322], [0.679, 4.358, 15.152], [4.252, 4.043, 20.936], [1.498, 6.763, 15.96], [1.473, 0.521, 18.578], [2.839, 2.294, 20.453], [10.299, 7.894, 14.315], [2.886, 4.039, 22.41], [2.496, 5.114, 15.652], [4.254, 0.542, 20.937], [9.5, 4.044, 20.951], [10.946, 0.544, 22.471], [10.615, 2.296, 20.659], [1.591, 9.29, 22.043], [8.975, 7.59, 18.713], [9.503, 0.543, 20.948], [2.886, 0.54, 22.407], [3.987, 0.522, 18.854], [5.031, 7.52, 16.733], [2.836, 5.798, 20.458], [10.943, 7.54, 22.475], [8.088, 2.298, 20.464], [9.52, 5.407, 12.633], [9.88, 0.871, 14.944], [7.48, 8.342, 14.482], [2.798, 9.626, 15.212], [1.283, 7.712, 18.484], [2.491, 8.37, 13.931], [5.842, 5.147, 13.469], [1.268, 9.542, 16.507], [6.775, 9.365, 13.427], [9.327, 0.574, 18.747], [4.738, 2.252, 15.246], [9.812, 5.699, 14.598], [5.238, 0.04, 17.424], [1.701, 4.494, 17.779], [6.406, 8.922, 17.316], [9.229, 9.536, 14.595], [7.859, 0.164, 13.499], [2.581, 6.118, 18.558], [5.215, 4.615, 17.536]]}, "run_times": ["melt and quench of 2 cells with the learned potential PET-MAD, 64 runs (163 atoms): 3,228 to 6,364 s each on 4 vCPUs (AMD EPYC, Intel Xeon).", "r²SCAN relaxation, 128 runs (163 atoms): 107 to 753 s each on 16 vCPUs (AMD EPYC, Intel Xeon).", "HSE06 single point, 4 runs (163 atoms): 547 to 902 s each on 16 vCPUs (AMD EPYC, Intel Xeon)."]}